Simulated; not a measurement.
{"formula": "Na2Ni2FeO6", "space_group": "C2/m", "property": "orbital make-up of the electronic states", "method": {"name": "r²SCAN+U (U = 2.4 eV on Ni and 2.5 eV on Fe), with Löwdin's projections of the states", "program": "our DFT code", "known_error": "In our tests on eleven compounds of Cr to Ni, VASP's U, which acts on other orbitals than our DFT code's, gave the d states 1 to 9 points more of the valence edge, in one made the lowest empty state another band's, and moved the d states' centre up by up to 0.4 eV and the anion's p down by up to 0.6 in the five where those were compared, while another choice of orbitals often changes a share by 10 to 60% of itself."}, "notes": ["Our DFT code projects the states on free atoms' orbitals, made orthogonal by Löwdin's method, and our own script averages over energy, so counts and shares are approximate.", "A shell's centre is the mean energy of the middle 80% of its filled states, over all its element's atoms, and its marks are the means around their 10% and 90% points. Its count includes its share of the bonds, so a formally empty shell has one too.", "What a shell has below the lowest energy that is counted, as in the 2s bands of N, O and F, is left out, so its count can be short.", "Energies are from the valence-band top, and states are counted down to −12 eV. A shell may have gaps between its marks, so its centre is a mean and needn't be a level. Weight in a distant band can pull a mark far out, and the centre too.", "The U lowers the filled states of the shell that it acts on and raises the empty ones, so these figures depend on its size.", "The shares of the highest filled and the lowest empty state are means over any states that are degenerate with them. Those within 0.3 eV can differ, since a flatter band nearby can outweigh that state.", "The rest of the states lies in shells that aren't named, such as most elements' outer s, or in no orbital, as between the atoms. Most metals' empty p shells aren't projected on, so their neighbours' counts and shares take in part of that weight.", "The remaining notes are on the crystal's structure and ground state.", "In our tests on oxides, the gap in r²SCAN with a U missed measured ones by 0.5 eV on average, and was about as often too wide as too narrow.", "r²SCAN+U can choose the wrong magnetic order, or give one to a crystal that really has none."], "caution": "The crystal's structure or ground state is in some doubt; see the notes after the results.", "values": {"filled_shells": {"Ni 3d": {"electrons_per_atom": 8.1, "centre_eV": -3.48, "lower_mark_eV": -5.6, "upper_mark_eV": -1.3}, "Fe 3d": {"electrons_per_atom": 5.6, "centre_eV": -5.77, "lower_mark_eV": -7.4, "upper_mark_eV": -2.2}, "O 2p": {"electrons_per_atom": 5.0, "centre_eV": -3.09, "lower_mark_eV": -5.7, "upper_mark_eV": -0.9}}, "shares_within_0.3_eV_of_the_valence_band_top_percent": {"O 2p": 72, "Fe 3d": 14, "Ni 3d": 11, "the rest": 2}, "shares_within_0.3_eV_of_the_conduction_band_bottom_percent": {"O 2p": 56, "Ni 3d": 21, "Fe 3d": 18, "the rest": 5}, "shares_of_the_highest_filled_state_percent": {"O 2p": 72, "Fe 3d": 15, "Ni 3d": 11, "the rest": 2}, "shares_of_the_lowest_empty_state_percent": {"O 2p": 57, "Fe 3d": 30, "Ni 3d": 6, "the rest": 7}}, "structure": {"cell": {"a": 5.288, "b": 8.338, "c": 5.751, "beta": 110.55}, "sites": [["Na", "4g", 0, 0.175, 0], ["Ni", "4h", 0, 0.3352, 0.5], ["Fe", "2c", 0, 0, 0.5], ["O", "4i", 0.2802, 0, 0.3089], ["O", "8j", 0.2093, 0.1656, 0.6896]], "relaxed_in": "r²SCAN+U (U = 2.4 eV on Ni and 2.5 eV on Fe)", "starting_structure": "a calculated one from the Open Quantum Materials Database"}, "ground_state": {"method": "r²SCAN+U", "program": "our DFT code", "energy_above_hull_meV_per_atom": 28, "magnetic_order": "antiferromagnetic", "kind_of_order_is_decided_in_this_method": false}, "notes_on_the_results": {"notes": ["The remaining notes are on the crystal's structure and ground state.", "The magnetic order is undecided, since the lowest states are too close to rank with confidence.", "The gap depends on the order: in r²SCAN+U and on the same k-points, another state, with a net moment of 2.0 μB per formula unit, has a gap that is 0.12 eV narrower.", "The electrons with a U may settle in several states, and this is the lowest that a search found in this cell."]}, "run_times": {"this_property": ["Our DFT code, r²SCAN+U single point with density of states (22 atoms, 147 k-points, 1,014-point k-mesh for the density of states, spin-polarised): 1.7 min on 16 vCPUs (Intel Xeon)."]}}